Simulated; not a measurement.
{"formula": "Hf3SiO8", "space_group": "I-42m", "property": "point defect", "of": {"defect": "Sm on Hf's site", "site": ["Hf", "2a", 0, 0, 0]}, "method": {"name": "r²SCAN supercell at one k-point, searched from several starting structures in PBEsol, relaxed in VASP, given its energies by single points in our DFT code, corrected for its size, and set against HSE06's band edges, with the 4f electrons of Sm held in the core, as many as Sm³⁺ has", "program": "VASP 6.6.1 for the supercells' structures, with our DFT code for their energies, our DFT code for the band edges and the permittivity, and pydefect 0.10.1 for the correction", "known_error": "This sort of defect wasn't checked systematically, but donors' levels deeper than 0.1 eV were 0.4 eV from measured ones on average, and anion vacancies' 0.6 eV; any level at which the 4f shell of Sm gains or loses an electron is missing, and so is any charge that needs one, and localised holes were up to 0.8 eV too deep; formation energies were 0.5 eV off for Schottky and Frenkel pairs, nearly all in halides, and a like calculation of neutral oxygen vacancies was 0.8 eV off. All those tests but the oxygen vacancies' had VASP's energies for the supercells, and not our DFT code's. The cells weren't relaxed again in our DFT code, which would usually change the energies only slightly. A capture's relaxation and emission peak are more sensitive to that."}, "notes": ["The 4f electrons of Sm are held in the core, so any band edge, level or trapping that they would bring is left out.", "The remaining notes are on the crystal's structure and ground state.", "The gap in r²SCAN is typically 20 to 30% too narrow, by our tests."], "caution": "Some of these results are doubtful; see the notes after them.", "structure": {"cell": {"a": 4.934, "c": 10.405}, "sites": [["Hf", "2a", 0, 0, 0], ["Hf", "4d", 0, 0.5, 0.25], ["Si", "2b", 0, 0, 0.5], ["O", "8i", 0.19, 0.19, 0.1614], ["O", "8i", 0.2026, 0.2026, 0.4162]], "relaxed_in": "r²SCAN", "starting_structure": "an ordered model of a disordered alloy, made by putting other elements into a structure from the Materials Project or the Crystallography Open Database and relaxing it with the learned potential PET-OMat"}, "values": {"host_band_gap_eV": 6.32, "stable_charges": null, "transition_levels": [{"charges": "+1/0", "above_valence_band_eV": null, "below_conduction_band_eV": null}, {"charges": "0/-1", "above_valence_band_eV": null, "below_conduction_band_eV": null}], "formation_energy_with_fermi_level_at_valence_band_top_eV": {"+1": null, "0": 1.8, "-1": 2.73}, "formation_energy_with_fermi_level_in_mid_gap_eV": -0.43, "growth_for_these_energies": {"favours_the_defect": "most", "chemical_potentials_from_elements_at_0_K_eV": {"Sm": -8.13, "Hf": -9.21}, "in_equilibrium_with": ["the phases into which the crystal would decompose, in its place", "O₂ gas at 1000 K and 1 bar", "solid HfO₂ from the Materials Project", "solid Sm₂Si₂O₇ from the Materials Project"]}, "unpaired_electrons_outside_4f_shells": {"+1": null, "0": 1, "-1": 0}, "capture_of_a_carrier": {"charge_before": 0, "captures": "electron", "zero_phonon_line_eV": 5.39, "relaxation_energy_eV": 1.21, "mean_phonon_energy_meV": 54, "huang_rhys_factor": null, "classical_barrier_to_nonradiative_capture_eV": 3.61, "emission_peak_if_radiative_eV": 4.18, "emission_width_at_300_K_eV": 0.68}}, "ground_state": {"method": "r²SCAN", "program": "our DFT code", "energy_above_hull_meV_per_atom": 58, "magnetic_order": "none"}, "notes_on_the_results": {"notes": ["Charges from +1 to −1 were calculated, in a supercell of 96 atoms whose images lie 9.9 Å apart. There, at one mean-value k-point, away from Γ, VASP relaxed eight defect structures with PBEsol, and then, with r²SCAN, the best at each charge that the defect held. A relaxation stops, often at its first step in the second functional, once it is predicted to gain under 4 meV more in the first or 8 meV in the second, and that gain is counted. One that runs out of steps may have up to 50 meV left. The size correction (after Kumagai and Oba) uses a static permittivity of 15 to 22 by axis. Of two sites it is on the one that is lowest at a charge of −1, by 0.43 eV in PBEsol. Its other charges were started only there, and on another site its levels may differ.", "Aligned by the mean electrostatic potential, HSE06's valence-band top lies 0.74 eV below r²SCAN's, and its conduction-band bottom 0.46 eV above r²SCAN's, whose gap is 5.11 eV with the supercell's settings. These values leave out spin–orbit coupling, which hardly changes the ground state's gap. Unless it is said below, a deep level stays put while those edges move, so its depth changes by that edge's shift.", "The formation energies and levels are from single points in our DFT code with r²SCAN, at the same k-point, on the structures that VASP relaxed: the perfect cell's and the defect's at charges of +1 and −1, and also as the trapped hole distorts it. The elements' energies are our DFT code's too, as the chemical potentials are. The structures, the spins, the orbitals that decide which states count and the relaxation that follows a capture are VASP's. So are r²SCAN's own gap and band edges above, and the energy by which the perfect crystal traps a carrier, which therefore compares only roughly with the energies here. Our DFT code holds the 4f electrons of Sm in the core too, with an f projector that was set by agreement with VASP.", "The level (+1/0) isn't settled, since if the localised hole comes out too deep, it comes out too near the valence band. At the level (0/−1) the hole is localised on a single O (one with 3 Hf neighbours). Its energy is taken from the orbital that it empties, in the distorted cell with that orbital filled, since r²SCAN would spread it out, and moves with the valence-band top from r²SCAN to HSE06.", "At a charge of −1, it has 8 O at 2.31 to 2.41 Å, where Hf had 8 O at 2.14 to 2.25 Å. At a charge of +1, it has 8 O at 2.26 to 2.54 Å, where Hf had 8 O at 2.14 to 2.25 Å. At a charge of 0 the defect has the localised hole. 63% of its orbital is on one O, with 21% in all on two more O nearby. The first O's 3 bonds to Hf, of 2.01 to 2.14 Å, lengthen by between 0.09 and 0.17 Å. Farther out, two O at 2.65 to 2.75 Å move most, by 0.31 to 0.37 Å.", "These energies put the crystal 58 meV per atom above its competing phases of other formulas, so it is taken as level with them, which narrows the chemical potentials' range or fixes them.", "At a charge of 0 the defect can capture an electron from the conduction-band bottom, which frees 5.39 eV. The atoms then move, by 10.1 amu^½ Å in mass-weighted distance, and give 1.21 eV to phonons, so the emission peaks at 4.18 eV. Of that relaxation, 0.33 eV is the correction for the cell's size, mostly for the ions' polarisation beyond it. The motion and its forces are only those within the cell. By the forces that set off that motion, the phonons' mean energy is 54 meV, and so the Huang–Rhys factor is 23. That makes the band 0.60 eV wide at half its height in the cold, and 0.68 eV at 300 K. The two states' parabolas cross 3.6 eV up, which is the classical barrier to capture without light. Any error in HSE06's gap passes into these energies. Stiff modes rule the phonons' mean energy, and far softer ones the atoms' motion, so that Huang–Rhys factor can't be trusted. This isn't the light of a transition within Sm's own d or f shells, which wasn't calculated. The electron is taken from its band's edge, though by this method it first traps itself in this crystal, by 0.60 eV, which would lower the zero-phonon line by as much. In our tests in GaN, this method's emission peaks were 0.15 to 0.9 eV too low.", "By this method a hole also traps itself in the perfect crystal, by 0.67 eV, so no more than the rest of its depth binds it to the defect.", "O₂ is taken as no richer than at 1000 K and 1 bar, and all else is at 0 K. With the Fermi level less than 3.58 eV below the conduction-band bottom its energy is below zero, so it would form until it had pushed the Fermi level back. No growth is in equilibrium with so unstable a crystal. Its own atoms' chemical potentials are on average 0.06 eV higher than those that are used, and one element's may be several times that, which would shift the formation energies, but not the levels.", "The charge 0 may not be stable, since its hole moves with a band edge that may lie far beyond HSE06's. This Sm has no valence electron left to give once the defect's charge is −1, so at +1 the further holes are on the host's atoms, some of which may have formed a new bond. Only the nearest neighbours are listed, so longer bonds may be left out. HSE06 often makes so wide a gap too narrow, by a few tenths of an eV or, in the widest, by over 2 eV, so levels may lie further from one edge or both than is given, and one just inside the true gap may be missed. The edges' error also passes into the formation energies of charged states, and of those with a shallow or localised carrier.", "With two or more holes, this defect may have a lower structure than the search found, since two O atoms can then bond, and not every pair was tried. So the values that this is likeliest to change aren't given, and the others are for the structures that were found."]}, "run_times": {"this_property": ["Our DFT code, HSE06 single point with band energies (12 atoms, 75 k-points, bands at 5 k-points): 48 s on 16 vCPUs (AMD EPYC).", "Our DFT code, r²SCAN single point with band energies, 2 runs (12 atoms, 147 k-points): 10 s (bands at 4 k-points) and 24 s (bands at 18 k-points) on 4 vCPUs.", "Our DFT code, r²SCAN DFPT Γ-point phonons, permittivity and Born charges with their ground state (12 atoms, 75 k-points, further k-points of its own for the field's response): 17 s on 16 vCPUs (AMD EPYC).", "pydefect, finite-size charge corrections, 15 runs: 2 to 3 s each on 4 vCPUs, summing to 34 s.", "Our DFT code, r²SCAN single point, 3 runs (96 atoms, 1 k-point, charged cell): 27 to 30 s each on 16 vCPUs (Intel Xeon), summing to 87 s.", "Our DFT code, r²SCAN single point (96 atoms, 1 k-point): 55 s on 4 vCPUs (Intel Xeon).", "Its runs, timed or not, include those on the perfect crystal, and any on an element, but not those behind its hull of competing phases."]}}